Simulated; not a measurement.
{"material": "amorphous Zn₅₉Sn₂₄In₁₇ oxide", "family": "amorphous oxide semiconductors", "design": {"base": "Zn", "second": "Sn", "second_percent": 24, "third": "In", "third_percent": 17, "fourth": null, "fourth_percent": 0}, "nominal_atomic_percent": {"In": 7.31, "O": 56.99, "Sn": 10.32, "Zn": 25.38}, "method": "One cell of this glass, which learned potentials quenched from the melt and DFT then relaxed. One cell's values scatter about the glass's. Springs kept the hot anions from pairing. So fast a quench leaves more disorder than a real glass has, and the composition may really crystallise or unmix. VASP then calculated the cells in r²SCAN+rVV10 at one k-point, without spin. A cell counts as relaxed if no force is over 0.15 eV/Å. A learned potential proposes how the ions follow a strain or a field, and directions in which it slides are pinned. That can leave one cell's modulus a fifth too high. The moduli are Voigt's averages, an upper bound. Neighbours are counted within 1.32 times the cation's usual distance to its three nearest anions, and their means are over the cations. The mean bond length averages each kind of bond's median. The formation energy is from the elements' crystals and molecules, whose runs had their own cutoff and k-meshes, with no correction. The electrons' responses are plain r²SCAN's. The spectrum is of independent electrons on a finer mesh, with the empty bands raised by HSE06's shift. Tauc's line is fitted where α is 30,000 to 200,000 per cm, and no gap is given where it ends well below the cells' lowest transitions. The index is at 633 nm, from ε∞ in a finite field, with that spectrum's dispersion.", "check_against_measurements": {"summary": "Against measurements on dense films and bulk glasses of oxides and oxynitrides, this method's mean error, and its root-mean-square error in a change, were: density 1% low and 5% (45 cases); Young's modulus 18% low and 21% (29 cases); index 1% high and 3% (34 cases); dielectric constant κ 3% low and 37% (76 cases); Tauc gap 13% low and 23% (31 cases, and 1 with no value). Over amorphous materials of all sorts, they were 1% high and 2% for 50 bond lengths, and 1% high and 13% for 53 coordination numbers. No formation energy or thermal conductivity was compared.", "properties": {"density": {"bar": "met", "least_change_taken_as_resolved": "12%"}, "Young's modulus": {"bar": "missed, with an error in a change of 21% (23% among films), against a bar of 11% and 64% for predicting no change", "least_change_taken_as_resolved": "26%"}, "refractive index": {"bar": "missed, with an error in a change of 4.1% among films, against a bar of 3.5% and 19% for predicting no change", "least_change_taken_as_resolved": "7%"}, "dielectric constant κ": {"bar": "missed, with an error in a change of 37% (45% among films), against a bar of 15% and 90% for predicting no change", "least_change_taken_as_resolved": "57%"}, "mean bond length": {"bar": "missed, with an error in a change of 2.7% among films, against a bar of 2% and 22% for predicting no change", "least_change_taken_as_resolved": "4%"}, "mean coordination number": {"bar": "missed, with an error in a change of 13% (15% among films), against a bar of 10% and 69% for predicting no change", "least_change_taken_as_resolved": "17%"}}}, "atoms_in_the_cell": {"In": 6, "O": 56, "Sn": 11, "Zn": 25}, "density_g_per_cm3": 6.139, "youngs_modulus_gpa": 110.666, "mean_coordination": 4.952, "mean_bond_length_angstrom": 2.042, "formation_energy_ev_per_atom": -1.658, "bulk_modulus_gpa": 105.204, "shear_modulus_gpa": 41.771, "failures": [], "structure_from_the_learned_potential": {"cubic_cell_side_angstrom": 10.742, "positions_angstrom": {"In": [[6.61, 4.335, 0.332], [8.508, 6.908, 0.434], [1.475, 1.799, 5.598], [2.772, 7.775, 4.928], [1.281, 4.138, 3.66], [1.124, 1.168, 1.375]], "O": [[3.511, 2.354, 9.743], [5.191, 3.994, 4.183], [3.001, 2.214, 1.604], [1.515, 1.194, 7.644], [8.536, 3.125, 3.625], [3.371, 9.625, 3.954], [1.528, 8.873, 8.676], [2.798, 3.049, 4.49], [2.357, 10.247, 0.779], [1.629, 7.444, 0.254], [9.604, 3.017, 8.399], [4.579, 6.745, 4.407], [4.45, 7.928, 9.555], [9.8, 6.298, 6.017], [0.213, 2.653, 2.501], [4.027, 10.697, 8.847], [5.48, 10.684, 0.554], [5.896, 2.916, 1.703], [5.405, 0.984, 3.66], [7.249, 8.507, 1.707], [9.529, 9.67, 7.332], [0.25, 3.533, 5.57], [7.732, 4.089, 6.624], [7.315, 5.421, 2.01], [9.651, 7.573, 2.279], [10.575, 0.639, 4.946], [7.213, 6.852, 4.375], [10.213, 5.597, 0.651], [8.314, 0.646, 1.909], [10.655, 0.655, 10.42], [4.977, 5.909, 6.936], [10.468, 5.439, 3.308], [8.721, 3.462, 0.321], [7.301, 7.433, 7.214], [9.537, 8.904, 10.728], [6.419, 3.841, 9.107], [6.866, 9.158, 9.392], [9.107, 9.239, 4.243], [3.431, 0.83, 6.036], [5.795, 1.519, 7.628], [0.907, 3.286, 10.347], [6.576, 9.668, 5.542], [0.795, 5.397, 8.453], [3.614, 3.623, 7.208], [8.843, 5.981, 9.179], [6.512, 6.65, 10.555], [0.052, 10.376, 2.39], [1.074, 8.803, 5.818], [2.201, 5.703, 5.352], [2.144, 5.05, 1.843], [7.898, 0.977, 9.289], [4.269, 8.705, 6.369], [8.271, 1.534, 6.263], [4.519, 7.78, 1.645], [1.618, 7.916, 3.107], [4.012, 5.054, 10.317]], "Sn": [[2.724, 3.733, 0.308], [5.934, 7.463, 5.792], [9.012, 9.47, 2.034], [4.011, 4.758, 5.521], [3.769, 1.699, 7.842], [5.782, 8.682, 0.322], [0.723, 6.606, 1.888], [7.55, 2.563, 7.946], [8.499, 10.442, 5.71], [10.078, 4.49, 9.692], [4.771, 10.485, 5.057]], "Zn": [[9.426, 4.101, 2.09], [8.863, 1.531, 0.151], [9.614, 1.482, 3.357], [0.937, 10.103, 7.298], [4.761, 4.652, 8.486], [6.037, 0.174, 9.093], [6.035, 6.81, 2.807], [0.655, 5.185, 6.535], [3.534, 6.819, 0.188], [0.809, 9.447, 10.519], [3.744, 0.677, 0.031], [4.283, 2.534, 3.16], [3.531, 8.968, 8.213], [1.189, 7.056, 9.107], [0.359, 1.879, 8.984], [6.242, 7.268, 8.749], [8.298, 5.758, 7.305], [0.474, 9.574, 4.109], [6.356, 1.02, 1.957], [10.126, 8.009, 6.547], [9.056, 3.291, 5.491], [9.085, 6.687, 4.1], [8.702, 9.825, 9.188], [6.828, 3.881, 3.295], [3.024, 9.053, 2.155]]}}, "structure_relaxed_by_dft": {"cubic_cell_side_angstrom": 10.697, "positions_angstrom": {"In": [[6.535, 4.352, 0.331], [8.491, 6.882, 0.406], [1.463, 1.783, 5.549], [2.773, 7.75, 4.904], [1.273, 4.133, 3.652], [1.082, 1.202, 1.314]], "O": [[3.524, 2.369, 9.693], [5.223, 3.903, 4.289], [2.988, 2.184, 1.61], [1.515, 1.208, 7.602], [8.49, 3.106, 3.604], [3.44, 9.563, 3.924], [1.486, 8.81, 8.619], [2.788, 3.041, 4.464], [2.321, 10.223, 0.758], [1.609, 7.414, 0.248], [9.551, 3.014, 8.343], [4.565, 6.682, 4.405], [4.405, 7.879, 9.533], [9.791, 6.25, 6.018], [0.212, 2.657, 2.504], [3.988, 10.65, 8.8], [5.446, 10.645, 0.547], [5.824, 2.943, 1.706], [5.419, 0.989, 3.656], [7.194, 8.475, 1.716], [9.513, 9.627, 7.304], [0.252, 3.504, 5.549], [7.668, 4.089, 6.571], [7.328, 5.408, 2.008], [9.611, 7.548, 2.254], [10.522, 0.608, 4.937], [7.192, 6.824, 4.369], [10.183, 5.551, 0.664], [8.257, 0.652, 1.884], [10.565, 0.628, 10.34], [4.954, 5.916, 6.963], [10.431, 5.436, 3.313], [8.657, 3.453, 0.305], [7.291, 7.409, 7.2], [9.481, 8.856, 10.675], [6.387, 3.802, 9.064], [6.824, 9.105, 9.344], [9.071, 9.182, 4.207], [3.397, 0.829, 5.982], [5.744, 1.5, 7.51], [0.907, 3.208, 10.35], [6.581, 9.621, 5.526], [0.868, 5.296, 8.47], [3.568, 3.627, 7.186], [8.889, 5.991, 9.123], [6.496, 6.596, 10.5], [0.032, 10.375, 2.37], [1.095, 8.775, 5.789], [2.191, 5.69, 5.351], [2.162, 5.047, 1.841], [7.829, 0.968, 9.215], [4.267, 8.679, 6.353], [8.241, 1.535, 6.217], [4.505, 7.748, 1.654], [1.61, 7.919, 3.095], [4.066, 5.02, 10.338]], "Sn": [[2.735, 3.711, 0.322], [5.923, 7.445, 5.781], [8.959, 9.438, 2.021], [4.003, 4.759, 5.52], [3.728, 1.697, 7.793], [5.747, 8.652, 0.314], [0.721, 6.59, 1.89], [7.492, 2.551, 7.878], [8.503, 10.397, 5.68], [10.048, 4.445, 9.671], [4.787, 10.462, 5.059]], "Zn": [[9.349, 4.109, 2.084], [8.781, 1.525, 0.129], [9.568, 1.473, 3.331], [0.943, 10.081, 7.254], [4.723, 4.62, 8.473], [5.99, 0.149, 8.991], [6.045, 6.832, 2.782], [0.677, 5.121, 6.551], [3.503, 6.774, 0.225], [0.792, 9.397, 10.46], [3.726, 0.693, 0.037], [4.27, 2.525, 3.176], [3.492, 8.909, 8.184], [1.154, 7.002, 9.066], [0.324, 1.855, 8.915], [6.163, 7.204, 8.693], [8.274, 5.733, 7.281], [0.477, 9.507, 4.059], [6.314, 1.049, 1.93], [10.145, 7.955, 6.556], [9.018, 3.295, 5.459], [9.057, 6.659, 4.102], [8.661, 9.779, 9.131], [6.793, 3.902, 3.299], [3.021, 9.057, 2.129]]}}, "run_times": ["melt and quench on the learned potential PET-MAD-S 1.6 (with VASP's single points, to correct its pressure), 6 runs (98 to 102 atoms): 2,561 to 7,299 s each on 16 vCPUs (AMD EPYC, Intel Xeon).", "r²SCAN+rVV10 relaxation in VASP, 6 runs (98 to 102 atoms): 1,149 to 8,983 s each on 16 vCPUs (AMD EPYC, Intel Xeon).", "r²SCAN response to a field in VASP, 4 runs (100 to 102 atoms): 1,860 to 4,781 s each on 16 vCPUs (AMD EPYC, Intel Xeon).", "r²SCAN+rVV10 force constants in VASP, 4 runs (100 to 102 atoms): 1,566 to 3,070 s each on 16 vCPUs (AMD EPYC, Intel Xeon).", "r²SCAN+rVV10 elastic constants in VASP, 5 runs (98 to 102 atoms): 2,288 to 5,538 s each on 16 vCPUs (AMD EPYC, Intel Xeon).", "HSE06 levels in VASP, 4 runs (100 to 102 atoms): 223 to 652 s each on 16 vCPUs (AMD EPYC, Intel Xeon).", "r²SCAN optical spectrum in VASP, 4 runs (100 to 102 atoms): 1,328 to 1,975 s each on 16 vCPUs (AMD EPYC, Intel Xeon).", "r²SCAN+rVV10 elastic constants in VASP, with no result: 4,490 s on 16 vCPUs (AMD EPYC)."]}